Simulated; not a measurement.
{"formula": "Bi2AsS2", "space_group": "C2/m", "property": "lattice thermal conductivity", "of": {"temperature_K": 300}, "method": {"name": "the phonons' Boltzmann equation with three-phonon, four-phonon and isotope scattering, and wave-like tunnelling between branches, on forces from r²SCAN+rVV10", "program": "The DFT code, phono3py 4.13 and FourPhonon 1.3, with our own scripts for the force constants", "known_error": "In our test of r²SCAN+rVV10 near 300 K on 14 crystals of layers or chains, and none of molecules, it was typically a factor of 1.4 from the measured value, and mostly too high."}, "notes": ["The crystal is taken as perfectly ordered, and any mixing of its elements on one kind of site, as in a solid solution, would usually lower the conductivity, and greatly if their masses differ widely.", "The conductivity is a mean over directions, for the perfect lattice as it is at 0 K, whether or not that survives to this temperature.", "The force constants were fitted to the forces in 142 randomly displaced supercells, with Born charges found by perturbation theory with r²SCAN.", "Across weak bonds the value is the least sure: in three layered crystals, other random supercells moved it by 11 to 24%, and the ratio of the best direction to the worst by up to 37%.", "The strongest bonds set the cubic forces' share, which says little of a loosely held atom.", "The carriers' medians are weighted by the heat that each mode carries, and that of the free path needn't be the product of the other two. These medians follow whichever modes still carry the heat, so more scattering can raise them.", "The carriers' speed along a direction is only its part that way, and the figures that name no direction are of the mean.", "Branches are counted from the lowest at each wavevector.", "The phonons' mesh has 850 wavevectors, and a listed mode's share of the heat is that of all its equivalent wavevectors together. The modes nearest Γ also stand for the longer waves that the mesh misses, so their shares, and those of the lowest frequencies, depend on the mesh.", "Tunnelling between branches is in the conductivity, and is left out of the shares of the heat and of the medians.", "The grains' walls are taken to scatter every phonon. The values by axis within one grain have the bulk crystal's tunnelling.", "An element's sites are numbered in the order in which the structure lists them.", "Wavevectors q are in the reciprocal axes of the conventional cell.", "The vibrations are calculated without spin–orbit coupling, which can shift them with such heavy atoms.", "The remaining notes are on the crystal's structure and ground state.", "Without spin–orbit coupling, the gap in r²SCAN+rVV10 of a compound of Pb, Bi or Po can be far wider than the real one, as it is in PbTe and Bi₂Te₃.", "With spin–orbit coupling a gap in r²SCAN+rVV10 is usually too narrow, so it needn't be nearer the real one than the gap without."], "structure": {"cell": {"a": 10.841, "b": 4.057, "c": 12.699, "beta": 112.94}, "sites": [["Bi", "4i", 0.087, 0, 0.3975], ["Bi", "4i", 0.2736, 0, 0.8331], ["As", "4i", 0.1152, 0, 0.0088], ["S", "4i", 0.3317, 0, 0.4211], ["S", "4i", 0.4737, 0, 0.7634]], "relaxed_in": "r²SCAN+rVV10", "starting_structure": "a calculated one, made by putting other elements into a structure from the Materials Project or the Crystallography Open Database and relaxing it with the learned potential PET-OMat"}, "values": {"conductivity_W_per_m_K": 2.0, "conductivity_by_axis_W_per_m_K": {"a": 1.2, "b": 3.5, "c": 1.3}, "principal_conductivities_W_per_m_K": [1.2, 1.4, 3.5], "isotopically_pure_conductivity_W_per_m_K": 2.0, "conductivity_in_100_nm_grains_W_per_m_K": 1.4, "conductivity_by_axis_within_one_100_nm_grain_W_per_m_K": {"a": 0.83, "b": 2.6, "c": 0.85}, "frequency_below_which_heat_is_carried_in_100_nm_grains_cm-1": {"50%": 41, "90%": 92}, "percent_of_heat_by_the_lowest_three_branches_in_100_nm_grains": 43, "lattice_thermal_diffusivity_mm2_per_s": 1.3, "isochoric_heat_capacity_MJ_per_m3_K": 1.53, "heat_carriers": {"median_free_path_nm": 24, "median_speed_km_per_s": 1.5, "median_lifetime_ps": 16, "percent_of_heat_capacity_that_carries_half_the_heat": 1.4}, "heat_carriers_along_the_best_direction": {"median_speed_km_per_s": 1.3, "median_lifetime_ps": 13, "percent_of_heat_capacity_that_carries_half_the_heat": 1.7}, "heat_carriers_along_the_worst_direction": {"median_speed_km_per_s": 1.0, "median_lifetime_ps": 26, "percent_of_heat_capacity_that_carries_half_the_heat": 0.38}, "frequency_below_which_heat_is_carried_cm-1": {"50%": 33, "90%": 75}, "percent_of_heat_by_frequency_cm-1": {"0 to 20": 26, "20 to 40": 35, "40 to 60": 21, "60 to 80": 10, "80 to 100": 2, "100 to 120": 1, "120 to 140": 1, "over 140": 5}, "percent_of_heat_by_branch": {"1": 18, "2": 16, "3": 21, "4": 6, "5": 7, "6": 6, "7 to 30": 25}, "modes_that_carry_the_most_heat": [{"branch": 3, "at": "q = (0, 0, 1/5)", "equivalent_wavevectors": 2, "frequency_cm-1": 15, "speed_km_per_s": 2.6, "lifetime_ps": 120, "percent_of_heat": 3.0}, {"branch": 3, "at": "q = (0, 1/17, 1/5)", "equivalent_wavevectors": 4, "frequency_cm-1": 26, "speed_km_per_s": 3.3, "lifetime_ps": 44, "percent_of_heat": 2.9}, {"branch": 3, "at": "q = (0, 1/17, 0)", "equivalent_wavevectors": 2, "frequency_cm-1": 17, "speed_km_per_s": 3.5, "lifetime_ps": 73, "percent_of_heat": 2.7}, {"branch": 3, "at": "q = (1/5, 0, 0)", "equivalent_wavevectors": 2, "frequency_cm-1": 20, "speed_km_per_s": 2.9, "lifetime_ps": 49, "percent_of_heat": 1.7}, {"branch": 3, "at": "q = (1/5, 1/17, 0)", "equivalent_wavevectors": 4, "frequency_cm-1": 24, "speed_km_per_s": 2.6, "lifetime_ps": 34, "percent_of_heat": 1.5}, {"branch": 3, "at": "q = (1/5, 1/17, −1/5)", "equivalent_wavevectors": 4, "frequency_cm-1": 24, "speed_km_per_s": 2.6, "lifetime_ps": 34, "percent_of_heat": 1.5}, {"branch": 1, "at": "q = (1/5, 1/17, 0)", "equivalent_wavevectors": 4, "frequency_cm-1": 13, "speed_km_per_s": 1.8, "lifetime_ps": 68, "percent_of_heat": 1.5}, {"branch": 1, "at": "q = (0, 1/17, 1/5)", "equivalent_wavevectors": 4, "frequency_cm-1": 11, "speed_km_per_s": 1.4, "lifetime_ps": 110, "percent_of_heat": 1.4}], "heat_capacity_weighted_anharmonic_linewidth_percent_of_frequency": 3.2, "cubic_forces_at_classical_thermal_displacements_percent_of_harmonic": 18, "four_phonon_percent_of_heat_carrying_phonons_scattering": 12, "tunnelling_percent_of_conductivity": 6}, "ground_state": {"method": "r²SCAN+rVV10", "program": "dft", "energy_above_hull_meV_per_atom": 15, "magnetic_order": "none"}, "notes_on_the_results": {"notes": ["The direction of the lowest principal value lies 5° from a.", "The conductivity would be 14% higher without four-phonon scattering, and 2% lower in the relaxation-time approximation.", "Our own correction for the longest sound waves, which phono3py's mesh samples poorly, gives 11% of the conductivity.", "Tunnelling isn't calculated again for the mean values without four-phonon scattering, with one isotope of each element and in grains, but is held at 0.11 W/(m K).", "By the fitted force constants, the lowest optical mode at Γ is 32 cm⁻¹, moving the atoms mostly along b, with 88% of its kinetic energy on Bi (53% on Bi1 and 34% on Bi2) and 11% on As; and the lowest mode of the waves that double the cell, at q = (1, 0, 1/2), is 21 cm⁻¹, moving the atoms mostly along b, with 89% of its kinetic energy on Bi (76% on Bi1 and 14% on Bi2). Under 40 cm⁻¹ the fit can be off by tens of cm⁻¹, and can hide a weak instability.", "A separate calculation of its harmonic spectrum, by frozen waves, found no imaginary mode at its own wavevectors."]}, "run_times": {"this_property": ["Drawing of randomly displaced supercells: 1 s on 4 vCPUs (AMD EPYC).", "r²SCAN+rVV10 single point, 146 runs: from 14 s (30 atoms, 18 k-points) to 62 s (50 atoms, 36 k-points) on 16 vCPUs, summing to 64 min.", "r²SCAN DFPT permittivity and Born charges with their ground state (10 atoms, 180 k-points, further k-points of its own for the field's response): 2.2 min on 16 vCPUs (AMD EPYC).", "phono3py and FourPhonon, phonon Boltzmann transport with three-phonon scattering and randomly sampled four-phonon processes, after a fit of force constants to given forces (10 atoms, 850 three-phonon q-points): 6.9 min on 16 vCPUs (AMD EPYC).", "Together these used 19 vCPU-hours."]}}